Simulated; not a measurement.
{"formula": "Cu3I2Cl", "space_group": "Imm2", "property": "spin–orbit splittings at the band edges", "method": {"name": "r²SCAN with spin–orbit coupling", "program": "dft", "known_error": "In our tests on 11 semiconductors with no atom heavier than tellurium, r²SCAN's split-off energies were typically 5% under the measured ones (in Carrier and Wei, arXiv:cond-mat/0403409), while its gaps are usually too narrow, and its spin splittings have had only one test against measurement (Sakano et al., arXiv:1205.3005)."}, "notes": ["The bands, and so the gap, were made self-consistent with spin–orbit coupling, with no atom moved.", "The remaining notes are on the crystal's structure and ground state.", "r²SCAN binds monovalent Cu in halides too weakly against divalent Cu and the metal, by 0.3 to 0.5 eV for each Cu atom in our tests against measurement. So it makes the real CuCl, CuBr and CuI unstable, and halides with less Cu too stable.", "r²SCAN+rVV10 puts Cu's and Ag's filled d levels too high, so such a compound's gap is typically 1 to 2 eV too narrow, and can close."], "caution": "Some of these results are doubtful; see the notes after them.", "values": {"r²SCAN_gap_without_the_coupling_eV": 1.39, "r²SCAN_gap_with_the_coupling_eV": 1.32, "valence_top_at": "Γ", "conduction_bottom_at": "Γ", "valence_split_off_energy_eV": 0.22, "valence_spin_splitting_meV": 0, "valence_spin_splitting_coefficient_α_eV_Å": 0.08, "conduction_spin_splitting_meV": 0, "conduction_spin_splitting_coefficient_α_eV_Å": "under 0.05"}, "structure": {"cell": {"a": 4.114, "b": 12.319, "c": 5.669}, "sites": [["Cu", "2a", 0, 0, 0], ["Cu", "4d", 0, 0.3446, 0.0612], ["I", "4d", 0, 0.1629, 0.2879], ["Cl", "2b", 0, 0.5, 0.2934]], "relaxed_in": "r²SCAN+rVV10", "starting_structure": "a calculated one from the Alexandria database"}, "ground_state": {"method": "r²SCAN+rVV10", "program": "dft", "energy_above_hull_meV_per_atom": 52, "magnetic_order": "none"}, "notes_on_the_results": {"notes": ["r²SCAN's gap with the coupling, 1.32 eV, is well under HSE06's with spin–orbit coupling, 2.34, which can make the spin splittings many times too large.", "Without the coupling, the valence edge at Γ has three levels within 77 meV. With it, the second pair of levels there lies 78 meV lower than the first, and the third 268 meV lower. That fits one threefold level which the crystal field has split, with a split-off energy of 221 meV, though the levels' orbitals weren't examined.", "Without the coupling, the conduction edge isn't a threefold level that lies clear of the other bands, so it gets no split-off energy.", "Spins at the valence edge: the band's two branches lie within 1 meV of each other. Near Γ they part by 2αk, with a linear coefficient α of 0.08 eV Å across [0 0 1] and next to nothing along it. The spins circle round the point at right angles to k, in Rashba's pattern. Their component along any one axis makes up at most 63% of their squared length, with each direction of k weighted by its splitting squared. But the spin–orbit field that splits the branches keeps less to one axis than the spins do, since they follow it more fully along some axes than along others. The field's share, which is the largest α² over the sum of α² along α's three principal axes, is 54%, and counts as the overall share. Rashba's pattern makes up 98% of the spins' squared length, with the same weights.", "Spins at the conduction edge: the band's two branches lie within 1 meV of each other. Near Γ they have no splitting that is linear in k, or one with a coefficient under 0.05 eV Å. The fit gives about 0.043, which is too small to be resolved here."]}, "run_times": {"this_property": ["r²SCAN single point, 2 runs (6 atoms): 6 s (64 k-points) and 9 s (243 k-points) on 4 vCPUs (Intel Xeon).", "r²SCAN single point with band energies, 2 runs (6 atoms, 64 k-points): 7 s (bands at 4 k-points) and 16 s (bands at 96 k-points) on 4 vCPUs (Intel Xeon).", "r²SCAN+SOC single point with band energies (6 atoms, 64 k-points, with a search for the band edges over many further k-points): 23 s on 16 vCPUs (Intel Xeon).", "Together these used 8.7 vCPU-minutes."]}}